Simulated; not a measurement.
{"series": "Oxygen vacancies in amorphous In–Ga–Zn oxide (In:Ga:Zn = 3:1:2)", "what_changes": "the site, named by the metals about the O that was taken out", "about": "These values are gathered from the members' own records, and the series may have further members that aren't given here. A pair of members is compared in the methods that have both. The methods disagree on it if two put it in opposite orders, each by more than any stated margin, and it's otherwise too close to tell if one is within that margin. Signs are counted likewise. A percentage is null where the mean size is within the margin. Agreement between methods doesn't show that they're right.", "quantities": [{"quantity": "the level (+2/0) from the conduction edge, in eV", "methods_and_checks": ["Plane-wave PAW DFT, in periodic amorphous cells of about 72 metal atoms that a learned potential quenched and r²SCAN relaxed. r²SCAN found the structures, and the hybrids are single points there. DD-PBE0 has 1/ε∞ of exact exchange, and HISS is a double range-separated hybrid. \"HSE06, relaxed\" is no single point, but has each structure converged again in HSE06. At each charge DFT relaxed starting structures about the site, and for a full shell that stayed there a learned potential proposed more. The lowest form at the site was taken, which needn't be the lowest in the cell. Where hops were searched, it then settled, step by step, into any lower minimum that it reaches with its electrons kept, either over less than 0.2 eV or, if that minimum is no hop away, by a way no higher than its lowest hop. Values are for the settled form unless they say otherwise. A vacancy lies at that O site of the perfect film which is left over when all O are matched to those by the least movement, so it can move while trapped electrons stay on some of the same metals. An ionised one often settles at another site, and its main level then includes that move. Annealing, which wasn't done, would let an ionised one find lower sites and the glass close up further about it, and so raise its levels. A formation energy has the Fermi level at the conduction edge, counts O from ½O₂ and H from ½H₂ at rest, and has Kumagai and Oba's correction for a charge's images. A level (q/q′) is the Fermi level at which those charges tie. Levels are counted from the same method's conduction edge in the perfect cell, with its atoms at rest, so a negative one is in the gap and a positive one in the band. A site that has no such form, as one that traps nothing, has no value. From each method's conduction edge, 29 levels lay on average 0.57 eV higher in r²SCAN than in the RPA with G₀W₀'s edge, and 0.40 higher in HSE06 (19 and 14% of G₀W₀'s gap). DD-PBE0's and HISS's differed from the RPA's by 2 and 5% of it (root mean squares), though their gaps are 17% wider. In a larger sample r²SCAN's offset from the RPA was about 60% greater in Ga₂O₃ than in In-rich films, and HSE06's 35% (from seven and eight levels), so both probably understate a fall in levels with Ga. Shallow forms may ionise in a larger cell, and are commonest in films with little Ga. We found no measured thermodynamic level or formation energy of this defect in an amorphous film, so those and their trends with composition are unchecked. In crystalline ZnO, each method makes the vacancy deep, with no stable +1 charge, as is observed. Its filled level's depth there was 32% (1.0 eV) less than its absorption peak's energy in HSE06, which misses our bar of 0.8 eV, and 9 to 11% less in DD-PBE0 and HISS. With no bar set, 53 neutral vacancies' filled levels in amorphous InGaZnO₄ were compared with the mean optical depths of states in two sorts of transistor, which were put down to vacancies only by comparison with DFT. On average HSE06's were 17 and 31% too shallow, DD-PBE0's 36 and 13% too deep, and HISS's within 15%. HSE06's gap of amorphous InGaZnO₄ is 21% under measured ones, and DD-PBE0's and HISS's are 8 to 9% over."], "members": [{"member": "cell 1, site 101 (In2Ga)", "note": "Its trapped form is shallow in r²SCAN.", "r²SCAN": 0.71, "HSE06": 0.46, "DD-PBE0": 0.12, "HISS": 0.07, "HSE06, relaxed": 0.43}, {"member": "cell 1, site 120 (In2Zn2)", "note": "Its trapped form is shallow in r²SCAN.", "r²SCAN": 0.5, "HSE06": 0.3, "DD-PBE0": -0.03, "HISS": -0.02, "HSE06, relaxed": 0.27}, {"member": "cell 1, site 154 (InGaZn2)", "note": "Its defect led to a lower form of the cell.", "r²SCAN": 0.4, "HSE06": 0.27, "DD-PBE0": -0.07, "HISS": 0.01, "HSE06, relaxed": 0.23}, {"member": "cell 1, site 99 (In3Zn)", "note": "It traps nothing in r²SCAN."}, {"member": "cell 2, site 140 (InGa2Zn)", "note": "Its trapped form is shallow in r²SCAN.", "r²SCAN": 0.97, "HSE06": 0.8, "DD-PBE0": 0.46, "HISS": 0.44, "HSE06, relaxed": 0.75}, {"member": "cell 2, site 143 (In3Zn)", "r²SCAN": 0.37, "HSE06": 0.31, "DD-PBE0": -0.02, "HISS": 0.14, "HSE06, relaxed": 0.25}, {"member": "cell 2, site 145 (In2Ga)", "note": "Its trapped form is shallow in r²SCAN.", "r²SCAN": 0.44, "HSE06": 0.24, "DD-PBE0": -0.09, "HISS": -0.11, "HSE06, relaxed": 0.21}, {"member": "cell 2, site 148 (In2Ga)", "note": "Its defect led to a lower form of the cell. Its trapped form is shallow in r²SCAN.", "r²SCAN": 0.51, "HSE06": 0.31, "DD-PBE0": -0.02, "HISS": -0.05, "HSE06, relaxed": 0.28}, {"member": "cell 3, site 132 (InGaZn2)", "note": "Its defect led to a lower form of the cell.", "r²SCAN": 0.42, "HSE06": 0.21, "DD-PBE0": -0.14}, {"member": "cell 3, site 135 (In2Ga)", "r²SCAN": 0.31, "HSE06": 0.17, "HISS": -0.04, "HSE06, relaxed": 0.13}, {"member": "cell 3, site 78 (In2GaZn)", "note": "Its defect led to a lower form of the cell.", "r²SCAN": 1.17, "HSE06": 1.01, "DD-PBE0": 0.68, "HISS": 0.8, "HSE06, relaxed": 0.97}, {"member": "cell 3, site 82 (In3)", "HSE06": 0.04, "DD-PBE0": -0.3, "HISS": -0.2, "HSE06, relaxed": -0.01}, {"member": "cell 4, site 103 (In3Zn)", "note": "It traps nothing in r²SCAN."}, {"member": "cell 4, site 139 (InGaZn2)", "r²SCAN": 0.4, "HSE06": 0.3, "DD-PBE0": -0.03, "HISS": 0.06, "HSE06, relaxed": 0.24}, {"member": "cell 4, site 155 (In3Zn)", "note": "Its defect led to a lower form of the cell. Its trapped form is shallow in r²SCAN.", "r²SCAN": 0.54, "HSE06": 0.4, "DD-PBE0": 0.07, "HSE06, relaxed": 0.35}, {"member": "cell 4, site 73 (In2GaZn)", "note": "Its defect led to a lower form of the cell.", "r²SCAN": 0.11, "HSE06": -0.11, "DD-PBE0": -0.45, "HISS": -0.44, "HSE06, relaxed": -0.14}, {"member": "cell 5, site 165 (InGaZn2)", "r²SCAN": 0.32, "HSE06": 0.12, "DD-PBE0": -0.21, "HSE06, relaxed": 0.08}, {"member": "cell 5, site 79 (InZn3)", "note": "Its trapped form is shallow in r²SCAN.", "r²SCAN": 0.28, "HSE06": 0.08, "DD-PBE0": -0.24, "HISS": -0.2, "HSE06, relaxed": 0.05}, {"member": "cell 5, site 82 (In3)", "r²SCAN": 0.68, "HSE06": 0.5, "DD-PBE0": 0.17, "HISS": 0.26, "HSE06, relaxed": 0.46}, {"member": "cell 5, site 86 (In4)", "r²SCAN": -0.09, "HSE06": -0.34, "DD-PBE0": -0.68, "HISS": -0.7, "HSE06, relaxed": -0.36}, {"member": "cell 6, site 148 (InZn2)", "r²SCAN": 0.72, "HSE06": 0.56, "DD-PBE0": 0.23, "HISS": 0.27, "HSE06, relaxed": 0.53}, {"member": "cell 6, site 90 (In3)", "r²SCAN": 0.48, "HSE06": 0.39, "DD-PBE0": 0.07, "HSE06, relaxed": 0.37}, {"member": "cell 6, site 94 (In2GaZn)", "note": "It traps nothing in r²SCAN."}, {"member": "cell 6, site 99 (In2Zn2)", "note": "In r²SCAN its lowest trapped form lost its electrons when relaxed further."}, {"member": "cell 7, site 103 (In4)", "r²SCAN": 0.41, "HSE06": 0.19}, {"member": "cell 7, site 112 (In3Ga)", "note": "Its trapped form is shallow in r²SCAN.", "HSE06": 0.91, "DD-PBE0": 0.58, "HISS": 0.71, "HSE06, relaxed": 0.86}, {"member": "cell 7, site 147 (In3Ga)", "r²SCAN": 0.23, "HSE06": 0.02, "DD-PBE0": -0.32, "HISS": -0.29}, {"member": "cell 7, site 76 (In2GaZn)", "r²SCAN": 0.53, "HSE06": 0.31, "DD-PBE0": -0.03, "HISS": -0.03, "HSE06, relaxed": 0.24}]}, {"quantity": "the level (+2/0) from the conduction edge once each charge has made the most downhill of its lowest few hops, if any, in eV", "methods_and_checks": ["Plane-wave PAW DFT, in periodic amorphous cells of about 72 metal atoms that a learned potential quenched and r²SCAN relaxed. r²SCAN found the structures, and the hybrids are single points there. DD-PBE0 has 1/ε∞ of exact exchange, and HISS is a double range-separated hybrid. \"HSE06, relaxed\" is no single point, but has each structure converged again in HSE06. At each charge DFT relaxed starting structures about the site, and for a full shell that stayed there a learned potential proposed more. The lowest form at the site was taken, which needn't be the lowest in the cell. Where hops were searched, it then settled, step by step, into any lower minimum that it reaches with its electrons kept, either over less than 0.2 eV or, if that minimum is no hop away, by a way no higher than its lowest hop. Values are for the settled form unless they say otherwise. A vacancy lies at that O site of the perfect film which is left over when all O are matched to those by the least movement, so it can move while trapped electrons stay on some of the same metals. An ionised one often settles at another site, and its main level then includes that move. Annealing, which wasn't done, would let an ionised one find lower sites and the glass close up further about it, and so raise its levels. A formation energy has the Fermi level at the conduction edge, counts O from ½O₂ and H from ½H₂ at rest, and has Kumagai and Oba's correction for a charge's images. A level (q/q′) is the Fermi level at which those charges tie. Levels are counted from the same method's conduction edge in the perfect cell, with its atoms at rest, so a negative one is in the gap and a positive one in the band. A site that has no such form, as one that traps nothing, has no value. From each method's conduction edge, 29 levels lay on average 0.57 eV higher in r²SCAN than in the RPA with G₀W₀'s edge, and 0.40 higher in HSE06 (19 and 14% of G₀W₀'s gap). DD-PBE0's and HISS's differed from the RPA's by 2 and 5% of it (root mean squares), though their gaps are 17% wider. In a larger sample r²SCAN's offset from the RPA was about 60% greater in Ga₂O₃ than in In-rich films, and HSE06's 35% (from seven and eight levels), so both probably understate a fall in levels with Ga. Shallow forms may ionise in a larger cell, and are commonest in films with little Ga. We found no measured thermodynamic level or formation energy of this defect in an amorphous film, so those and their trends with composition are unchecked. In crystalline ZnO, each method makes the vacancy deep, with no stable +1 charge, as is observed. Its filled level's depth there was 32% (1.0 eV) less than its absorption peak's energy in HSE06, which misses our bar of 0.8 eV, and 9 to 11% less in DD-PBE0 and HISS. With no bar set, 53 neutral vacancies' filled levels in amorphous InGaZnO₄ were compared with the mean optical depths of states in two sorts of transistor, which were put down to vacancies only by comparison with DFT. On average HSE06's were 17 and 31% too shallow, DD-PBE0's 36 and 13% too deep, and HISS's within 15%. HSE06's gap of amorphous InGaZnO₄ is 21% under measured ones, and DD-PBE0's and HISS's are 8 to 9% over."], "members": [{"member": "cell 1, site 101 (In2Ga)", "note": "Its trapped form is shallow in r²SCAN.", "r²SCAN": 0.71, "HSE06": 0.46, "DD-PBE0": 0.12, "HISS": 0.07, "HSE06, relaxed": 0.43}, {"member": "cell 1, site 120 (In2Zn2)", "note": "Its trapped form is shallow in r²SCAN.", "r²SCAN": 0.97, "HSE06": 0.79, "DD-PBE0": 0.46, "HISS": 0.53, "HSE06, relaxed": 0.76}, {"member": "cell 1, site 154 (InGaZn2)", "note": "Its defect led to a lower form of the cell.", "r²SCAN": 0.2, "HSE06": -0.05, "DD-PBE0": -0.39, "HISS": -0.39, "HSE06, relaxed": -0.08}, {"member": "cell 2, site 140 (InGa2Zn)", "note": "Its trapped form is shallow in r²SCAN.", "r²SCAN": 1.31, "HSE06": 1.06, "DD-PBE0": 0.72, "HISS": 0.64, "HSE06, relaxed": 1.0}, {"member": "cell 2, site 143 (In3Zn)", "r²SCAN": 0.47, "HSE06": 0.34, "DD-PBE0": 0.01, "HISS": 0.08, "HSE06, relaxed": 0.3}, {"member": "cell 2, site 145 (In2Ga)", "note": "Its trapped form is shallow in r²SCAN.", "r²SCAN": 0.59, "HSE06": 0.37, "DD-PBE0": 0.03, "HISS": 0.01, "HSE06, relaxed": 0.32}, {"member": "cell 2, site 148 (In2Ga)", "note": "Its defect led to a lower form of the cell. Its trapped form is shallow in r²SCAN.", "r²SCAN": 0.51, "HSE06": 0.31, "DD-PBE0": -0.02, "HISS": -0.05, "HSE06, relaxed": 0.28}, {"member": "cell 3, site 132 (InGaZn2)", "note": "Its defect led to a lower form of the cell.", "r²SCAN": 0.75, "HSE06": 0.56, "DD-PBE0": 0.22, "HISS": 0.25, "HSE06, relaxed": 0.53}, {"member": "cell 3, site 135 (In2Ga)", "r²SCAN": 0.75, "HSE06": 0.63, "DD-PBE0": 0.29, "HISS": 0.4, "HSE06, relaxed": 0.59}, {"member": "cell 3, site 78 (In2GaZn)", "note": "Its defect led to a lower form of the cell.", "r²SCAN": 1.17, "HSE06": 1.01, "DD-PBE0": 0.68, "HISS": 0.8, "HSE06, relaxed": 0.97}, {"member": "cell 3, site 82 (In3)", "r²SCAN": 0.1, "HSE06": -0.14, "DD-PBE0": -0.49, "HISS": -0.56}, {"member": "cell 4, site 139 (InGaZn2)", "r²SCAN": 0.55, "HSE06": 0.39, "DD-PBE0": 0.07, "HISS": 0.19, "HSE06, relaxed": 0.32}, {"member": "cell 4, site 155 (In3Zn)", "note": "Its defect led to a lower form of the cell. Its trapped form is shallow in r²SCAN.", "r²SCAN": 0.71, "HSE06": 0.63, "DD-PBE0": 0.31, "HISS": 0.5, "HSE06, relaxed": 0.54}, {"member": "cell 4, site 73 (In2GaZn)", "note": "Its defect led to a lower form of the cell.", "r²SCAN": 0.38, "HSE06": 0.05, "DD-PBE0": -0.29, "HISS": -0.43, "HSE06, relaxed": 0.04}, {"member": "cell 5, site 165 (InGaZn2)", "r²SCAN": 0.66, "HSE06": 0.5, "HISS": 0.24}, {"member": "cell 5, site 79 (InZn3)", "note": "Its trapped form is shallow in r²SCAN.", "r²SCAN": 0.63, "HSE06": 0.45, "DD-PBE0": 0.12, "HISS": 0.19}, {"member": "cell 5, site 82 (In3)", "r²SCAN": 0.68, "HSE06": 0.5, "DD-PBE0": 0.17, "HISS": 0.26, "HSE06, relaxed": 0.46}, {"member": "cell 5, site 86 (In4)", "r²SCAN": 0.48, "HSE06": 0.31, "DD-PBE0": -0.02, "HISS": 0.09, "HSE06, relaxed": 0.28}, {"member": "cell 6, site 148 (InZn2)", "r²SCAN": 0.9, "HSE06": 0.8, "DD-PBE0": 0.47, "HISS": 0.58, "HSE06, relaxed": 0.78}, {"member": "cell 6, site 90 (In3)", "r²SCAN": 0.97, "HSE06": 0.88, "DD-PBE0": 0.55, "HISS": 0.64, "HSE06, relaxed": 0.86}, {"member": "cell 7, site 103 (In4)", "r²SCAN": 0.77, "HSE06": 0.61, "DD-PBE0": 0.29, "HISS": 0.45, "HSE06, relaxed": 0.56}, {"member": "cell 7, site 112 (In3Ga)", "note": "Its trapped form is shallow in r²SCAN.", "HSE06": 0.91, "DD-PBE0": 0.58, "HISS": 0.71, "HSE06, relaxed": 0.86}, {"member": "cell 7, site 147 (In3Ga)", "r²SCAN": 0.49, "HSE06": 0.29, "DD-PBE0": -0.05, "HISS": -0.02, "HSE06, relaxed": 0.25}, {"member": "cell 7, site 76 (In2GaZn)", "r²SCAN": 0.59, "HSE06": 0.41, "DD-PBE0": 0.09}]}, {"quantity": "the level (+2/0) from the conduction edge with both charges at the chosen site, before any settling elsewhere, in eV", "methods_and_checks": ["Plane-wave PAW DFT, in periodic amorphous cells of about 72 metal atoms that a learned potential quenched and r²SCAN relaxed. r²SCAN found the structures, and the hybrids are single points there. DD-PBE0 has 1/ε∞ of exact exchange, and HISS is a double range-separated hybrid. \"HSE06, relaxed\" is no single point, but has each structure converged again in HSE06. At each charge DFT relaxed starting structures about the site, and for a full shell that stayed there a learned potential proposed more. The lowest form at the site was taken, which needn't be the lowest in the cell. Where hops were searched, it then settled, step by step, into any lower minimum that it reaches with its electrons kept, either over less than 0.2 eV or, if that minimum is no hop away, by a way no higher than its lowest hop. Values are for the settled form unless they say otherwise. A vacancy lies at that O site of the perfect film which is left over when all O are matched to those by the least movement, so it can move while trapped electrons stay on some of the same metals. An ionised one often settles at another site, and its main level then includes that move. Annealing, which wasn't done, would let an ionised one find lower sites and the glass close up further about it, and so raise its levels. A formation energy has the Fermi level at the conduction edge, counts O from ½O₂ and H from ½H₂ at rest, and has Kumagai and Oba's correction for a charge's images. A level (q/q′) is the Fermi level at which those charges tie. Levels are counted from the same method's conduction edge in the perfect cell, with its atoms at rest, so a negative one is in the gap and a positive one in the band. A site that has no such form, as one that traps nothing, has no value. From each method's conduction edge, 29 levels lay on average 0.57 eV higher in r²SCAN than in the RPA with G₀W₀'s edge, and 0.40 higher in HSE06 (19 and 14% of G₀W₀'s gap). DD-PBE0's and HISS's differed from the RPA's by 2 and 5% of it (root mean squares), though their gaps are 17% wider. In a larger sample r²SCAN's offset from the RPA was about 60% greater in Ga₂O₃ than in In-rich films, and HSE06's 35% (from seven and eight levels), so both probably understate a fall in levels with Ga. Shallow forms may ionise in a larger cell, and are commonest in films with little Ga. We found no measured thermodynamic level or formation energy of this defect in an amorphous film, so those and their trends with composition are unchecked. In crystalline ZnO, each method makes the vacancy deep, with no stable +1 charge, as is observed. Its filled level's depth there was 32% (1.0 eV) less than its absorption peak's energy in HSE06, which misses our bar of 0.8 eV, and 9 to 11% less in DD-PBE0 and HISS. With no bar set, 53 neutral vacancies' filled levels in amorphous InGaZnO₄ were compared with the mean optical depths of states in two sorts of transistor, which were put down to vacancies only by comparison with DFT. On average HSE06's were 17 and 31% too shallow, DD-PBE0's 36 and 13% too deep, and HISS's within 15%. HSE06's gap of amorphous InGaZnO₄ is 21% under measured ones, and DD-PBE0's and HISS's are 8 to 9% over."], "members": [{"member": "cell 1, site 101 (In2Ga)", "note": "Its trapped form is shallow in r²SCAN.", "r²SCAN": 0.1, "HSE06": -0.07, "DD-PBE0": -0.4, "HISS": -0.37, "HSE06, relaxed": -0.09}, {"member": "cell 1, site 120 (In2Zn2)", "note": "Its trapped form is shallow in r²SCAN.", "r²SCAN": 0.5, "HSE06": 0.3, "DD-PBE0": -0.03, "HISS": -0.02, "HSE06, relaxed": 0.27}, {"member": "cell 1, site 154 (InGaZn2)", "note": "Its defect led to a lower form of the cell.", "r²SCAN": 0.4, "HSE06": 0.27, "DD-PBE0": -0.07, "HISS": 0.01, "HSE06, relaxed": 0.23}, {"member": "cell 2, site 140 (InGa2Zn)", "note": "Its trapped form is shallow in r²SCAN.", "r²SCAN": 0.92, "HSE06": 0.66, "DD-PBE0": 0.32, "HISS": 0.23, "HSE06, relaxed": 0.62}, {"member": "cell 2, site 143 (In3Zn)", "r²SCAN": 0.37, "HSE06": 0.31, "DD-PBE0": -0.02, "HISS": 0.14, "HSE06, relaxed": 0.25}, {"member": "cell 2, site 145 (In2Ga)", "note": "Its trapped form is shallow in r²SCAN.", "r²SCAN": 0.44, "HSE06": 0.24, "DD-PBE0": -0.09, "HISS": -0.11, "HSE06, relaxed": 0.21}, {"member": "cell 2, site 148 (In2Ga)", "note": "Its defect led to a lower form of the cell. Its trapped form is shallow in r²SCAN.", "r²SCAN": 0.51, "HSE06": 0.31, "DD-PBE0": -0.02, "HISS": -0.05, "HSE06, relaxed": 0.28}, {"member": "cell 3, site 132 (InGaZn2)", "note": "Its defect led to a lower form of the cell.", "r²SCAN": 0.42, "HSE06": 0.21, "DD-PBE0": -0.14}, {"member": "cell 3, site 135 (In2Ga)", "r²SCAN": 0.31, "HSE06": 0.17, "HISS": -0.04, "HSE06, relaxed": 0.13}, {"member": "cell 3, site 78 (In2GaZn)", "note": "Its defect led to a lower form of the cell.", "r²SCAN": 0.77, "HSE06": 0.58, "DD-PBE0": 0.24, "HISS": 0.31, "HSE06, relaxed": 0.54}, {"member": "cell 3, site 82 (In3)", "r²SCAN": -0.3, "HSE06": -0.51, "DD-PBE0": -0.85, "HISS": -0.82, "HSE06, relaxed": -0.53}, {"member": "cell 4, site 139 (InGaZn2)", "r²SCAN": 0.4, "HSE06": 0.3, "DD-PBE0": -0.03, "HISS": 0.06, "HSE06, relaxed": 0.24}, {"member": "cell 4, site 155 (In3Zn)", "note": "Its defect led to a lower form of the cell. Its trapped form is shallow in r²SCAN.", "r²SCAN": 0.54, "HSE06": 0.4, "DD-PBE0": 0.07, "HSE06, relaxed": 0.35}, {"member": "cell 4, site 73 (In2GaZn)", "note": "Its defect led to a lower form of the cell.", "r²SCAN": 0.11, "HSE06": -0.11, "DD-PBE0": -0.45, "HISS": -0.44, "HSE06, relaxed": -0.14}, {"member": "cell 5, site 165 (InGaZn2)", "r²SCAN": 0.32, "HSE06": 0.12, "DD-PBE0": -0.21, "HSE06, relaxed": 0.08}, {"member": "cell 5, site 79 (InZn3)", "note": "Its trapped form is shallow in r²SCAN.", "r²SCAN": 0.28, "HSE06": 0.08, "DD-PBE0": -0.24, "HISS": -0.2, "HSE06, relaxed": 0.05}, {"member": "cell 5, site 82 (In3)", "r²SCAN": 0.66, "HSE06": 0.51, "DD-PBE0": 0.19, "HISS": 0.31, "HSE06, relaxed": 0.48}, {"member": "cell 5, site 86 (In4)", "r²SCAN": -0.09, "HSE06": -0.34, "DD-PBE0": -0.68, "HISS": -0.7, "HSE06, relaxed": -0.36}, {"member": "cell 6, site 148 (InZn2)", "r²SCAN": 0.02, "HSE06": -0.1, "DD-PBE0": -0.44, "HISS": -0.42, "HSE06, relaxed": -0.13}, {"member": "cell 6, site 90 (In3)", "r²SCAN": 0.48, "HSE06": 0.39, "DD-PBE0": 0.07, "HSE06, relaxed": 0.37}, {"member": "cell 7, site 103 (In4)", "r²SCAN": 0.41, "HSE06": 0.19}, {"member": "cell 7, site 112 (In3Ga)", "note": "Its trapped form is shallow in r²SCAN.", "r²SCAN": 0.92, "HSE06": 0.77, "DD-PBE0": 0.45, "HISS": 0.6, "HSE06, relaxed": 0.73}, {"member": "cell 7, site 147 (In3Ga)", "r²SCAN": -0.4, "HSE06": -0.65, "DD-PBE0": -1.0, "HISS": -1.07, "HSE06, relaxed": -0.7}, {"member": "cell 7, site 76 (In2GaZn)", "HSE06": -0.03, "DD-PBE0": -0.37, "HISS": -0.34, "HSE06, relaxed": -0.1}]}, {"quantity": "the formation energy at charge +2, in eV", "methods_and_checks": ["Plane-wave PAW DFT, in periodic amorphous cells of about 72 metal atoms that a learned potential quenched and r²SCAN relaxed. r²SCAN found the structures, and the hybrids are single points there. DD-PBE0 has 1/ε∞ of exact exchange, and HISS is a double range-separated hybrid. \"HSE06, relaxed\" is no single point, but has each structure converged again in HSE06. At each charge DFT relaxed starting structures about the site, and for a full shell that stayed there a learned potential proposed more. The lowest form at the site was taken, which needn't be the lowest in the cell. Where hops were searched, it then settled, step by step, into any lower minimum that it reaches with its electrons kept, either over less than 0.2 eV or, if that minimum is no hop away, by a way no higher than its lowest hop. Values are for the settled form unless they say otherwise. A vacancy lies at that O site of the perfect film which is left over when all O are matched to those by the least movement, so it can move while trapped electrons stay on some of the same metals. An ionised one often settles at another site, and its main level then includes that move. Annealing, which wasn't done, would let an ionised one find lower sites and the glass close up further about it, and so raise its levels. A formation energy has the Fermi level at the conduction edge, counts O from ½O₂ and H from ½H₂ at rest, and has Kumagai and Oba's correction for a charge's images. A level (q/q′) is the Fermi level at which those charges tie. Levels are counted from the same method's conduction edge in the perfect cell, with its atoms at rest, so a negative one is in the gap and a positive one in the band. A site that has no such form, as one that traps nothing, has no value. From each method's conduction edge, 29 levels lay on average 0.57 eV higher in r²SCAN than in the RPA with G₀W₀'s edge, and 0.40 higher in HSE06 (19 and 14% of G₀W₀'s gap). DD-PBE0's and HISS's differed from the RPA's by 2 and 5% of it (root mean squares), though their gaps are 17% wider. In a larger sample r²SCAN's offset from the RPA was about 60% greater in Ga₂O₃ than in In-rich films, and HSE06's 35% (from seven and eight levels), so both probably understate a fall in levels with Ga. Shallow forms may ionise in a larger cell, and are commonest in films with little Ga. We found no measured thermodynamic level or formation energy of this defect in an amorphous film, so those and their trends with composition are unchecked. In crystalline ZnO, each method makes the vacancy deep, with no stable +1 charge, as is observed. Its filled level's depth there was 32% (1.0 eV) less than its absorption peak's energy in HSE06, which misses our bar of 0.8 eV, and 9 to 11% less in DD-PBE0 and HISS. With no bar set, 53 neutral vacancies' filled levels in amorphous InGaZnO₄ were compared with the mean optical depths of states in two sorts of transistor, which were put down to vacancies only by comparison with DFT. On average HSE06's were 17 and 31% too shallow, DD-PBE0's 36 and 13% too deep, and HISS's within 15%. HSE06's gap of amorphous InGaZnO₄ is 21% under measured ones, and DD-PBE0's and HISS's are 8 to 9% over."], "members": [{"member": "cell 1, site 101 (In2Ga)", "note": "Its own metals are In2GaZn.", "r²SCAN": 1.72, "HSE06": 2.01, "DD-PBE0": 2.72, "HISS": 3.18, "HSE06, relaxed": 2.07}, {"member": "cell 1, site 120 (In2Zn2)", "r²SCAN": 2.61, "HSE06": 2.76, "DD-PBE0": 3.48, "HISS": 3.9, "HSE06, relaxed": 2.81}, {"member": "cell 1, site 154 (InGaZn2)", "note": "Its defect led to a lower form of the cell.", "r²SCAN": 3.38, "HSE06": 3.6, "DD-PBE0": 4.3, "HISS": 4.59, "HSE06, relaxed": 3.66}, {"member": "cell 1, site 99 (In3Zn)", "note": "Its own metals are In2Zn.", "r²SCAN": 1.59, "HSE06": 1.7, "DD-PBE0": 2.4, "HISS": 2.67, "HSE06, relaxed": 1.73}, {"member": "cell 2, site 140 (InGa2Zn)", "note": "Its own metals are In2GaZn.", "r²SCAN": 1.97, "HSE06": 2.05, "DD-PBE0": 2.76, "HISS": 3.14, "HSE06, relaxed": 2.17}, {"member": "cell 2, site 143 (In3Zn)", "r²SCAN": 2.06, "HSE06": 1.99, "DD-PBE0": 2.67, "HISS": 2.73, "HSE06, relaxed": 2.14}, {"member": "cell 2, site 145 (In2Ga)", "r²SCAN": 2.43, "HSE06": 2.51, "DD-PBE0": 3.21, "HISS": 3.55, "HSE06, relaxed": 2.58}, {"member": "cell 2, site 148 (In2Ga)", "note": "Its defect led to a lower form of the cell.", "r²SCAN": 2.08, "HSE06": 2.24, "DD-PBE0": 2.96, "HISS": 3.47, "HSE06, relaxed": 2.31}, {"member": "cell 3, site 132 (InGaZn2)", "note": "Its defect led to a lower form of the cell.", "r²SCAN": 2.88, "HSE06": 3.13, "DD-PBE0": 3.85, "HISS": 4.28, "HSE06, relaxed": 3.17}, {"member": "cell 3, site 135 (In2Ga)", "r²SCAN": 2.76, "HSE06": 2.81, "DD-PBE0": 3.51, "HISS": 3.62, "HSE06, relaxed": 2.89}, {"member": "cell 3, site 78 (In2GaZn)", "note": "Its own metals are InZn2. Its defect led to a lower form of the cell.", "r²SCAN": 1.57, "HSE06": 1.71, "DD-PBE0": 2.41, "HISS": 2.68, "HSE06, relaxed": 1.76}, {"member": "cell 3, site 82 (In3)", "r²SCAN": 3.27, "HSE06": 3.32, "DD-PBE0": 4.03, "HISS": 4.28, "HSE06, relaxed": 3.4}, {"member": "cell 4, site 103 (In3Zn)", "r²SCAN": 2.34, "HSE06": 2.43, "DD-PBE0": 3.14, "HISS": 3.54, "HSE06, relaxed": 2.51}, {"member": "cell 4, site 139 (InGaZn2)", "r²SCAN": 2.56, "HSE06": 2.51, "DD-PBE0": 3.2, "HISS": 3.34, "HSE06, relaxed": 2.62}, {"member": "cell 4, site 155 (In3Zn)", "note": "Its defect led to a lower form of the cell.", "r²SCAN": 2.0, "HSE06": 2.16, "DD-PBE0": 2.88, "HISS": 3.35, "HSE06, relaxed": 2.23}, {"member": "cell 4, site 73 (In2GaZn)", "note": "Its defect led to a lower form of the cell.", "r²SCAN": 2.99, "HSE06": 3.0, "DD-PBE0": 3.69, "HISS": 3.83, "HSE06, relaxed": 3.06}, {"member": "cell 5, site 165 (InGaZn2)", "r²SCAN": 2.96, "HSE06": 3.31, "DD-PBE0": 4.02, "HISS": 4.51, "HSE06, relaxed": 3.38}, {"member": "cell 5, site 79 (InZn3)", "r²SCAN": 2.75, "HSE06": 3.03, "DD-PBE0": 3.74, "HISS": 4.17, "HSE06, relaxed": 3.08}, {"member": "cell 5, site 82 (In3)", "note": "Its own metals are In3Zn.", "r²SCAN": 2.26, "HSE06": 2.45, "DD-PBE0": 3.14, "HISS": 3.39, "HSE06, relaxed": 2.52}, {"member": "cell 5, site 86 (In4)", "r²SCAN": 3.83, "HSE06": 4.09, "DD-PBE0": 4.81, "HISS": 5.27, "HSE06, relaxed": 4.11}, {"member": "cell 6, site 148 (InZn2)", "note": "Its own metals are In3Ga.", "r²SCAN": 2.04, "HSE06": 2.17, "DD-PBE0": 2.87, "HISS": 3.21, "HSE06, relaxed": 2.22}, {"member": "cell 6, site 90 (In3)", "r²SCAN": 2.67, "HSE06": 2.66, "DD-PBE0": 3.34, "HISS": 3.55, "HSE06, relaxed": 2.7}, {"member": "cell 6, site 94 (In2GaZn)", "r²SCAN": 2.32, "HSE06": 2.44, "DD-PBE0": 3.14, "HISS": 3.49, "HSE06, relaxed": 2.5}, {"member": "cell 6, site 99 (In2Zn2)", "note": "Its own metals are In2Zn.", "r²SCAN": 1.68, "HSE06": 1.69, "DD-PBE0": 2.38, "HISS": 2.59, "HSE06, relaxed": 1.73}, {"member": "cell 7, site 103 (In4)", "r²SCAN": 3.16, "HSE06": 3.27, "DD-PBE0": 3.98, "HISS": 4.38, "HSE06, relaxed": 3.32}, {"member": "cell 7, site 112 (In3Ga)", "note": "Its own metals are InGa2Zn.", "r²SCAN": 2.0, "HSE06": 2.1, "DD-PBE0": 2.79, "HISS": 3.02, "HSE06, relaxed": 2.21}, {"member": "cell 7, site 147 (In3Ga)", "note": "Its own metals are InGaZn.", "r²SCAN": 2.51, "HSE06": 2.64, "DD-PBE0": 3.33, "HISS": 3.57}, {"member": "cell 7, site 76 (In2GaZn)", "note": "Its own metals are In2Zn.", "r²SCAN": 2.36, "HSE06": 2.44, "DD-PBE0": 3.14, "HISS": 3.39, "HSE06, relaxed": 2.59}], "agreement": {"margin": 0.05, "all methods": {"on_each_member's_sign": {"agree": 28, "disagree": 0}, "on_each_pair's_order": {"agree": 318, "disagree": 23, "too_close_to_tell": 37}}, "HSE06 against r²SCAN": {"on_each_member's_sign": {"agree": 28, "disagree": 0}, "on_each_pair's_order": {"agree": 342, "disagree": 5, "too_close_to_tell": 31}, "mean_difference": 0.124, "mean_absolute_difference_as_percent_of_the_mean_size": 5.4, "mean_absolute_difference_in_changes_between_members_as_percent_of_their_mean_size": 17.9}, "DD-PBE0 against r²SCAN": {"on_each_member's_sign": {"agree": 28, "disagree": 0}, "on_each_pair's_order": {"agree": 342, "disagree": 5, "too_close_to_tell": 31}, "mean_difference": 0.826, "mean_absolute_difference_as_percent_of_the_mean_size": 33.7, "mean_absolute_difference_in_changes_between_members_as_percent_of_their_mean_size": 19.3}, "HISS against r²SCAN": {"on_each_member's_sign": {"agree": 28, "disagree": 0}, "on_each_pair's_order": {"agree": 322, "disagree": 21, "too_close_to_tell": 35}, "mean_difference": 1.14, "mean_absolute_difference_as_percent_of_the_mean_size": 46.5, "mean_absolute_difference_in_changes_between_members_as_percent_of_their_mean_size": 39.4}, "HSE06, relaxed against r²SCAN": {"on_each_member's_sign": {"agree": 27, "disagree": 0}, "on_each_pair's_order": {"agree": 319, "disagree": 5, "too_close_to_tell": 27}, "mean_difference": 0.194, "mean_absolute_difference_as_percent_of_the_mean_size": 7.9, "mean_absolute_difference_in_changes_between_members_as_percent_of_their_mean_size": 16.3}}}, {"quantity": "the formation energy at charge 0, in eV", "methods_and_checks": ["Plane-wave PAW DFT, in periodic amorphous cells of about 72 metal atoms that a learned potential quenched and r²SCAN relaxed. r²SCAN found the structures, and the hybrids are single points there. DD-PBE0 has 1/ε∞ of exact exchange, and HISS is a double range-separated hybrid. \"HSE06, relaxed\" is no single point, but has each structure converged again in HSE06. At each charge DFT relaxed starting structures about the site, and for a full shell that stayed there a learned potential proposed more. The lowest form at the site was taken, which needn't be the lowest in the cell. Where hops were searched, it then settled, step by step, into any lower minimum that it reaches with its electrons kept, either over less than 0.2 eV or, if that minimum is no hop away, by a way no higher than its lowest hop. Values are for the settled form unless they say otherwise. A vacancy lies at that O site of the perfect film which is left over when all O are matched to those by the least movement, so it can move while trapped electrons stay on some of the same metals. An ionised one often settles at another site, and its main level then includes that move. Annealing, which wasn't done, would let an ionised one find lower sites and the glass close up further about it, and so raise its levels. A formation energy has the Fermi level at the conduction edge, counts O from ½O₂ and H from ½H₂ at rest, and has Kumagai and Oba's correction for a charge's images. A level (q/q′) is the Fermi level at which those charges tie. Levels are counted from the same method's conduction edge in the perfect cell, with its atoms at rest, so a negative one is in the gap and a positive one in the band. A site that has no such form, as one that traps nothing, has no value. From each method's conduction edge, 29 levels lay on average 0.57 eV higher in r²SCAN than in the RPA with G₀W₀'s edge, and 0.40 higher in HSE06 (19 and 14% of G₀W₀'s gap). DD-PBE0's and HISS's differed from the RPA's by 2 and 5% of it (root mean squares), though their gaps are 17% wider. In a larger sample r²SCAN's offset from the RPA was about 60% greater in Ga₂O₃ than in In-rich films, and HSE06's 35% (from seven and eight levels), so both probably understate a fall in levels with Ga. Shallow forms may ionise in a larger cell, and are commonest in films with little Ga. We found no measured thermodynamic level or formation energy of this defect in an amorphous film, so those and their trends with composition are unchecked. In crystalline ZnO, each method makes the vacancy deep, with no stable +1 charge, as is observed. Its filled level's depth there was 32% (1.0 eV) less than its absorption peak's energy in HSE06, which misses our bar of 0.8 eV, and 9 to 11% less in DD-PBE0 and HISS. With no bar set, 53 neutral vacancies' filled levels in amorphous InGaZnO₄ were compared with the mean optical depths of states in two sorts of transistor, which were put down to vacancies only by comparison with DFT. On average HSE06's were 17 and 31% too shallow, DD-PBE0's 36 and 13% too deep, and HISS's within 15%. HSE06's gap of amorphous InGaZnO₄ is 21% under measured ones, and DD-PBE0's and HISS's are 8 to 9% over."], "members": [{"member": "cell 1, site 101 (In2Ga)", "note": "Its trapped form is shallow in r²SCAN.", "r²SCAN": 3.14, "HSE06": 2.93, "DD-PBE0": 2.96, "HISS": 3.33, "HSE06, relaxed": 2.93}, {"member": "cell 1, site 120 (In2Zn2)", "note": "Its trapped form is shallow in r²SCAN.", "r²SCAN": 3.62, "HSE06": 3.36, "DD-PBE0": 3.41, "HISS": 3.85, "HSE06, relaxed": 3.34}, {"member": "cell 1, site 154 (InGaZn2)", "note": "Its defect led to a lower form of the cell.", "r²SCAN": 4.19, "HSE06": 4.14, "DD-PBE0": 4.17, "HISS": 4.62, "HSE06, relaxed": 4.13}, {"member": "cell 2, site 140 (InGa2Zn)", "note": "Its trapped form is shallow in r²SCAN.", "r²SCAN": 3.92, "HSE06": 3.64, "DD-PBE0": 3.68, "HISS": 4.03, "HSE06, relaxed": 3.66}, {"member": "cell 2, site 143 (In3Zn)", "r²SCAN": 2.8, "HSE06": 2.61, "DD-PBE0": 2.63, "HISS": 3.01, "HSE06, relaxed": 2.65}, {"member": "cell 2, site 145 (In2Ga)", "note": "Its trapped form is shallow in r²SCAN.", "r²SCAN": 3.31, "HSE06": 2.99, "DD-PBE0": 3.02, "HISS": 3.32, "HSE06, relaxed": 3.01}, {"member": "cell 2, site 148 (In2Ga)", "note": "Its defect led to a lower form of the cell. Its trapped form is shallow in r²SCAN.", "r²SCAN": 3.11, "HSE06": 2.87, "DD-PBE0": 2.91, "HISS": 3.36, "HSE06, relaxed": 2.87}, {"member": "cell 3, site 132 (InGaZn2)", "note": "Its defect led to a lower form of the cell.", "r²SCAN": 3.72, "HSE06": 3.54, "DD-PBE0": 3.57, "HISS": 3.92, "HSE06, relaxed": 3.54}, {"member": "cell 3, site 135 (In2Ga)", "r²SCAN": 3.38, "HSE06": 3.16, "DD-PBE0": 3.19, "HISS": 3.55, "HSE06, relaxed": 3.16}, {"member": "cell 3, site 78 (In2GaZn)", "note": "Its defect led to a lower form of the cell.", "r²SCAN": 3.91, "HSE06": 3.72, "DD-PBE0": 3.76, "HISS": 4.29, "HSE06, relaxed": 3.71}, {"member": "cell 3, site 82 (In3)", "r²SCAN": 3.59, "HSE06": 3.39, "DD-PBE0": 3.43, "HISS": 3.87, "HSE06, relaxed": 3.39}, {"member": "cell 4, site 139 (InGaZn2)", "r²SCAN": 3.35, "HSE06": 3.11, "DD-PBE0": 3.14, "HISS": 3.46, "HSE06, relaxed": 3.1}, {"member": "cell 4, site 155 (In3Zn)", "note": "Its defect led to a lower form of the cell. Its trapped form is shallow in r²SCAN.", "r²SCAN": 3.09, "HSE06": 2.96, "DD-PBE0": 3.02, "HISS": 3.65, "HSE06, relaxed": 2.92}, {"member": "cell 4, site 73 (In2GaZn)", "note": "Its defect led to a lower form of the cell.", "r²SCAN": 3.21, "HSE06": 2.77, "DD-PBE0": 2.78, "HISS": 2.94, "HSE06, relaxed": 2.78}, {"member": "cell 5, site 165 (InGaZn2)", "r²SCAN": 3.61, "HSE06": 3.55, "DD-PBE0": 3.6, "HISS": 4.21, "HSE06, relaxed": 3.55}, {"member": "cell 5, site 79 (InZn3)", "note": "Its trapped form is shallow in r²SCAN.", "r²SCAN": 3.31, "HSE06": 3.2, "DD-PBE0": 3.26, "HISS": 3.77, "HSE06, relaxed": 3.18}, {"member": "cell 5, site 82 (In3)", "r²SCAN": 3.62, "HSE06": 3.44, "DD-PBE0": 3.47, "HISS": 3.91, "HSE06, relaxed": 3.44}, {"member": "cell 5, site 86 (In4)", "r²SCAN": 3.66, "HSE06": 3.41, "DD-PBE0": 3.45, "HISS": 3.87, "HSE06, relaxed": 3.4}, {"member": "cell 6, site 148 (InZn2)", "r²SCAN": 3.48, "HSE06": 3.3, "DD-PBE0": 3.33, "HISS": 3.75, "HSE06, relaxed": 3.29}, {"member": "cell 6, site 90 (In3)", "r²SCAN": 3.63, "HSE06": 3.45, "DD-PBE0": 3.49, "HISS": 3.88, "HSE06, relaxed": 3.45}, {"member": "cell 7, site 103 (In4)", "r²SCAN": 3.99, "HSE06": 3.64, "DD-PBE0": 3.68, "HISS": 4.09, "HSE06, relaxed": 3.64}, {"member": "cell 7, site 112 (In3Ga)", "note": "Its trapped form is shallow in r²SCAN.", "r²SCAN": 4.18, "HSE06": 3.91, "DD-PBE0": 3.96, "HISS": 4.43, "HSE06, relaxed": 3.93}, {"member": "cell 7, site 147 (In3Ga)", "r²SCAN": 2.97, "HSE06": 2.68, "DD-PBE0": 2.7, "HISS": 2.98, "HSE06, relaxed": 2.71}, {"member": "cell 7, site 76 (In2GaZn)", "r²SCAN": 3.42, "HSE06": 3.06, "DD-PBE0": 3.08, "HISS": 3.33, "HSE06, relaxed": 3.08}], "agreement": {"margin": 0.05, "all methods": {"on_each_member's_sign": {"agree": 24, "disagree": 0}, "on_each_pair's_order": {"agree": 222, "disagree": 15, "too_close_to_tell": 39}}, "HSE06 against r²SCAN": {"on_each_member's_sign": {"agree": 24, "disagree": 0}, "on_each_pair's_order": {"agree": 241, "disagree": 5, "too_close_to_tell": 30}, "mean_difference": -0.224, "mean_absolute_difference_as_percent_of_the_mean_size": 6.4, "mean_absolute_difference_in_changes_between_members_as_percent_of_their_mean_size": 24.4}, "DD-PBE0 against r²SCAN": {"on_each_member's_sign": {"agree": 24, "disagree": 0}, "on_each_pair's_order": {"agree": 241, "disagree": 7, "too_close_to_tell": 28}, "mean_difference": -0.188, "mean_absolute_difference_as_percent_of_the_mean_size": 5.4, "mean_absolute_difference_in_changes_between_members_as_percent_of_their_mean_size": 25.9}, "HISS against r²SCAN": {"on_each_member's_sign": {"agree": 24, "disagree": 0}, "on_each_pair's_order": {"agree": 224, "disagree": 15, "too_close_to_tell": 37}, "mean_difference": 0.217, "mean_absolute_difference_as_percent_of_the_mean_size": 7.0, "mean_absolute_difference_in_changes_between_members_as_percent_of_their_mean_size": 50.9}, "HSE06, relaxed against r²SCAN": {"on_each_member's_sign": {"agree": 24, "disagree": 0}, "on_each_pair's_order": {"agree": 241, "disagree": 5, "too_close_to_tell": 30}, "mean_difference": -0.223, "mean_absolute_difference_as_percent_of_the_mean_size": 6.4, "mean_absolute_difference_in_changes_between_members_as_percent_of_their_mean_size": 22.4}}}, {"quantity": "the barrier of the lowest hop found at charge +2 (the vacancy moves), in eV", "methods_and_checks": ["Plane-wave PAW DFT, in periodic amorphous cells of about 72 metal atoms that a learned potential quenched and r²SCAN relaxed. r²SCAN found the structures, and the hybrids are single points there. DD-PBE0 has 1/ε∞ of exact exchange, and HISS is a double range-separated hybrid. \"HSE06, relaxed\" is no single point, but has each structure converged again in HSE06. At each charge DFT relaxed starting structures about the site, and for a full shell that stayed there a learned potential proposed more. The lowest form at the site was taken, which needn't be the lowest in the cell. Where hops were searched, it then settled, step by step, into any lower minimum that it reaches with its electrons kept, either over less than 0.2 eV or, if that minimum is no hop away, by a way no higher than its lowest hop. Values are for the settled form unless they say otherwise. A vacancy lies at that O site of the perfect film which is left over when all O are matched to those by the least movement, so it can move while trapped electrons stay on some of the same metals. An ionised one often settles at another site, and its main level then includes that move. Annealing, which wasn't done, would let an ionised one find lower sites and the glass close up further about it, and so raise its levels. A hop moves an O or H by over 1.5 Å to another site, or changes what an H is bonded to. It keeps any trapped electrons at every minimum and saddle on its way, and in r²SCAN has a barrier back of at least 0.15 eV. Its barrier is r²SCAN's highest saddle over the start, with no zero-point energy or correction for images. Where it has several, those within 0.1 eV of that one were tested too, and some lower ones, as where its prefactor is large. Its rate adds the waiting time over any of them that lengthens the wait by a quarter or more in some method. An untested one may still be the slowest. A rate is along that one way, and counts no time in any minimum but the start. A hop's end may fall further. A single hop may be undone, so these aren't the activation energies of diffusion. A hop is a site's lowest of its sort in r²SCAN, even where the defect would sooner ionise. A site has no value where none of that sort was converged, and may have none where its search suggests a lower one, so those that have one needn't be typical. Nor has it one in a method in which the hop is shallow, with a filled level at its start or a counted saddle over the conduction edge or within 0.3 eV of it. Against the RPA at the same structures, 36 barriers of defects with H were on average 12% lower in r²SCAN, and 7 to 8% in HSE06 and DD-PBE0, while HISS's scattered by 12%. For 24 of bare vacancies, the root mean square difference was 5% in HSE06 and DD-PBE0, 10% in r²SCAN and 14% in HISS. Converged again in cells eight times as large, in r²SCAN at the lower cutoff, 61 barriers moved by 0.10 eV (root mean square; 12% of their mean), and most where the defect rearranges the film widely. Nine more had saddles whose filled level lay over r²SCAN's conduction edge or within 0.3 eV of it, and at least four of those ionised. Even with their electrons kept at the defect, the nine fell by 25% on average (17% in HSE06 at those structures), and two by over 75%. We found no measured barrier or rate that is known to be this defect's, so these values are unchecked. Models of films' anneals and transistors' drift that were built on like calculations have missed their tests against measurements."], "members": [{"member": "cell 1, site 101 (In2Ga)", "note": "Its own metals are In2GaZn.", "r²SCAN": 0.97, "HSE06": 0.92, "DD-PBE0": 0.93, "HISS": 0.94, "HSE06, relaxed": 0.92}, {"member": "cell 1, site 120 (In2Zn2)", "r²SCAN": 0.29, "HSE06": 0.35, "DD-PBE0": 0.36, "HISS": 0.4, "HSE06, relaxed": 0.34}, {"member": "cell 1, site 154 (InGaZn2)", "note": "Its defect led to a lower form of the cell.", "r²SCAN": 0.39, "HSE06": 0.49, "DD-PBE0": 0.5, "HISS": 0.68, "HSE06, relaxed": 0.48}, {"member": "cell 1, site 99 (In3Zn)", "note": "Its own metals are In2Zn.", "r²SCAN": 0.66, "HSE06": 0.66, "DD-PBE0": 0.67, "HISS": 0.66, "HSE06, relaxed": 0.66}, {"member": "cell 2, site 140 (InGa2Zn)", "note": "Its own metals are In2GaZn.", "r²SCAN": 0.89, "HSE06": 0.91, "DD-PBE0": 0.92, "HISS": 1.01, "HSE06, relaxed": 0.9}, {"member": "cell 2, site 143 (In3Zn)", "r²SCAN": 0.45, "HSE06": 0.55, "DD-PBE0": 0.56, "HISS": 0.75, "HSE06, relaxed": 0.56}, {"member": "cell 2, site 145 (In2Ga)", "r²SCAN": 0.53, "HSE06": 0.56, "DD-PBE0": 0.57, "HISS": 0.59, "HSE06, relaxed": 0.57}, {"member": "cell 2, site 148 (In2Ga)", "note": "Its defect led to a lower form of the cell.", "r²SCAN": 0.85, "HSE06": 0.8, "DD-PBE0": 0.8, "HISS": 0.86, "HSE06, relaxed": 0.79}, {"member": "cell 3, site 132 (InGaZn2)", "note": "Its defect led to a lower form of the cell.", "r²SCAN": 0.81, "HSE06": 0.81, "DD-PBE0": 0.81, "HISS": 0.8, "HSE06, relaxed": 0.81}, {"member": "cell 3, site 135 (In2Ga)", "r²SCAN": 0.41, "HSE06": 0.55, "DD-PBE0": 0.57, "HISS": 0.79, "HSE06, relaxed": 0.54}, {"member": "cell 3, site 78 (In2GaZn)", "note": "Its own metals are InZn2. Its defect led to a lower form of the cell.", "r²SCAN": 0.58, "HSE06": 0.52, "DD-PBE0": 0.52, "HISS": 0.51, "HSE06, relaxed": 0.53}, {"member": "cell 3, site 82 (In3)", "r²SCAN": 0.39, "HSE06": 0.48, "DD-PBE0": 0.49, "HISS": 0.58, "HSE06, relaxed": 0.47}, {"member": "cell 4, site 103 (In3Zn)", "r²SCAN": 0.44, "HSE06": 0.42, "DD-PBE0": 0.43, "HISS": 0.42, "HSE06, relaxed": 0.41}, {"member": "cell 4, site 139 (InGaZn2)", "r²SCAN": 0.61, "HSE06": 0.83, "DD-PBE0": 0.85, "HISS": 1.13, "HSE06, relaxed": 0.9}, {"member": "cell 4, site 155 (In3Zn)", "note": "Its defect led to a lower form of the cell.", "r²SCAN": 0.21, "HISS": 0.03, "HSE06, relaxed": 0.21}, {"member": "cell 4, site 73 (In2GaZn)", "note": "Its defect led to a lower form of the cell.", "r²SCAN": 0.52, "HSE06": 0.65, "DD-PBE0": 0.67, "HISS": 0.84, "HSE06, relaxed": 0.62}, {"member": "cell 5, site 165 (InGaZn2)", "r²SCAN": 0.96, "HSE06": 0.98, "DD-PBE0": 1.0, "HISS": 1.08, "HSE06, relaxed": 0.99}, {"member": "cell 5, site 79 (InZn3)", "r²SCAN": 0.29, "HSE06": 0.36, "DD-PBE0": 0.36, "HISS": 0.4, "HSE06, relaxed": 0.37}, {"member": "cell 5, site 82 (In3)", "note": "Its own metals are In3Zn.", "r²SCAN": 0.22, "HSE06": 0.21, "DD-PBE0": 0.21, "HISS": 0.25, "HSE06, relaxed": 0.2}, {"member": "cell 5, site 86 (In4)", "r²SCAN": 0.27, "HISS": 0.03}, {"member": "cell 6, site 148 (InZn2)", "note": "Its own metals are In3Ga.", "r²SCAN": 0.53, "HSE06": 0.5, "DD-PBE0": 0.5, "HISS": 0.44, "HSE06, relaxed": 0.51}, {"member": "cell 6, site 90 (In3)", "r²SCAN": 0.94, "HSE06": 0.96, "DD-PBE0": 0.97, "HISS": 1.06, "HSE06, relaxed": 0.96}, {"member": "cell 6, site 94 (In2GaZn)", "r²SCAN": 0.46, "HSE06": 0.43, "DD-PBE0": 0.43, "HISS": 0.37}, {"member": "cell 6, site 99 (In2Zn2)", "note": "Its own metals are In2Zn.", "r²SCAN": 0.62, "HSE06": 0.7, "DD-PBE0": 0.71, "HISS": 0.87, "HSE06, relaxed": 0.72}, {"member": "cell 7, site 103 (In4)", "r²SCAN": 0.71, "HSE06": 0.69, "DD-PBE0": 0.69, "HISS": 0.66, "HSE06, relaxed": 0.7}, {"member": "cell 7, site 112 (In3Ga)", "note": "Its own metals are InGa2Zn.", "r²SCAN": 0.82, "HSE06": 0.92, "DD-PBE0": 0.94, "HSE06, relaxed": 0.92}, {"member": "cell 7, site 147 (In3Ga)", "note": "Its own metals are InGaZn.", "r²SCAN": 0.26, "HSE06": 0.29, "DD-PBE0": 0.29, "HISS": 0.35}, {"member": "cell 7, site 76 (In2GaZn)", "note": "Its own metals are In2Zn.", "r²SCAN": 0.74, "HSE06": 0.72, "DD-PBE0": 0.73, "HISS": 0.73, "HSE06, relaxed": 0.71}]}, {"quantity": "the barrier of the lowest hop found at charge 0 (the vacancy moves), in eV", "methods_and_checks": ["Plane-wave PAW DFT, in periodic amorphous cells of about 72 metal atoms that a learned potential quenched and r²SCAN relaxed. r²SCAN found the structures, and the hybrids are single points there. DD-PBE0 has 1/ε∞ of exact exchange, and HISS is a double range-separated hybrid. \"HSE06, relaxed\" is no single point, but has each structure converged again in HSE06. At each charge DFT relaxed starting structures about the site, and for a full shell that stayed there a learned potential proposed more. The lowest form at the site was taken, which needn't be the lowest in the cell. Where hops were searched, it then settled, step by step, into any lower minimum that it reaches with its electrons kept, either over less than 0.2 eV or, if that minimum is no hop away, by a way no higher than its lowest hop. Values are for the settled form unless they say otherwise. A vacancy lies at that O site of the perfect film which is left over when all O are matched to those by the least movement, so it can move while trapped electrons stay on some of the same metals. An ionised one often settles at another site, and its main level then includes that move. Annealing, which wasn't done, would let an ionised one find lower sites and the glass close up further about it, and so raise its levels. A hop moves an O or H by over 1.5 Å to another site, or changes what an H is bonded to. It keeps any trapped electrons at every minimum and saddle on its way, and in r²SCAN has a barrier back of at least 0.15 eV. Its barrier is r²SCAN's highest saddle over the start, with no zero-point energy or correction for images. Where it has several, those within 0.1 eV of that one were tested too, and some lower ones, as where its prefactor is large. Its rate adds the waiting time over any of them that lengthens the wait by a quarter or more in some method. An untested one may still be the slowest. A rate is along that one way, and counts no time in any minimum but the start. A hop's end may fall further. A single hop may be undone, so these aren't the activation energies of diffusion. A hop is a site's lowest of its sort in r²SCAN, even where the defect would sooner ionise. A site has no value where none of that sort was converged, and may have none where its search suggests a lower one, so those that have one needn't be typical. Nor has it one in a method in which the hop is shallow, with a filled level at its start or a counted saddle over the conduction edge or within 0.3 eV of it. Against the RPA at the same structures, 36 barriers of defects with H were on average 12% lower in r²SCAN, and 7 to 8% in HSE06 and DD-PBE0, while HISS's scattered by 12%. For 24 of bare vacancies, the root mean square difference was 5% in HSE06 and DD-PBE0, 10% in r²SCAN and 14% in HISS. Converged again in cells eight times as large, in r²SCAN at the lower cutoff, 61 barriers moved by 0.10 eV (root mean square; 12% of their mean), and most where the defect rearranges the film widely. Nine more had saddles whose filled level lay over r²SCAN's conduction edge or within 0.3 eV of it, and at least four of those ionised. Even with their electrons kept at the defect, the nine fell by 25% on average (17% in HSE06 at those structures), and two by over 75%. We found no measured barrier or rate that is known to be this defect's, so these values are unchecked. Models of films' anneals and transistors' drift that were built on like calculations have missed their tests against measurements."], "members": [{"member": "cell 1, site 101 (In2Ga)", "note": "In r²SCAN it would probably ionise first.", "DD-PBE0": 2.11}, {"member": "cell 1, site 154 (InGaZn2)", "note": "Its defect led to a lower form of the cell. In r²SCAN it would probably ionise first.", "HSE06": 2.54, "DD-PBE0": 2.62, "HISS": 2.85, "HSE06, relaxed": 2.55}, {"member": "cell 3, site 135 (In2Ga)", "note": "In r²SCAN it would probably ionise first.", "DD-PBE0": 2.13}, {"member": "cell 3, site 82 (In3)", "note": "In r²SCAN it would probably ionise first.", "DD-PBE0": 1.52, "HISS": 1.74}, {"member": "cell 4, site 155 (In3Zn)", "note": "Its defect led to a lower form of the cell. In r²SCAN it would probably ionise first.", "HSE06": 2.19, "DD-PBE0": 2.21, "HISS": 2.33, "HSE06, relaxed": 2.24}, {"member": "cell 4, site 73 (In2GaZn)", "note": "Its defect led to a lower form of the cell. In r²SCAN it would probably ionise first.", "DD-PBE0": 1.99, "HISS": 2.58}, {"member": "cell 5, site 165 (InGaZn2)", "note": "In r²SCAN it would probably ionise first.", "DD-PBE0": 1.64, "HISS": 2.01}, {"member": "cell 5, site 86 (In4)", "note": "In r²SCAN it would probably ionise first.", "HSE06": 1.54, "DD-PBE0": 1.56, "HISS": 1.69, "HSE06, relaxed": 1.53}, {"member": "cell 6, site 148 (InZn2)", "note": "In r²SCAN it would probably ionise first.", "r²SCAN": 2.04, "HSE06": 2.04, "DD-PBE0": 2.05, "HISS": 2.09, "HSE06, relaxed": 2.0}, {"member": "cell 6, site 90 (In3)", "note": "In r²SCAN it would probably ionise first.", "DD-PBE0": 1.89, "HISS": 2.21, "HSE06, relaxed": 1.81}, {"member": "cell 7, site 147 (In3Ga)", "note": "In r²SCAN it would probably ionise first.", "HSE06": 1.59, "DD-PBE0": 1.61, "HISS": 1.73, "HSE06, relaxed": 1.59}, {"member": "cell 7, site 76 (In2GaZn)", "note": "In r²SCAN it would probably ionise first.", "HSE06": 1.68, "DD-PBE0": 1.74, "HISS": 2.06}], "agreement": {"margin": 0.05, "all methods": {"on_each_member's_sign": {"agree": 10, "disagree": 0}, "on_each_pair's_order": {"agree": 36, "disagree": 3, "too_close_to_tell": 6}}, "HISS against DD-PBE0": {"on_each_member's_sign": {"agree": 10, "disagree": 0}, "on_each_pair's_order": {"agree": 36, "disagree": 3, "too_close_to_tell": 6}, "mean_difference": 0.246, "mean_absolute_difference_as_percent_of_the_mean_size": 13.1, "mean_absolute_difference_in_changes_between_members_as_percent_of_their_mean_size": 46.4}, "HSE06 against DD-PBE0": {"on_each_member's_sign": {"agree": 6, "disagree": 0}, "on_each_pair's_order": {"agree": 14, "disagree": 0, "too_close_to_tell": 1}, "mean_difference": -0.035, "mean_absolute_difference_as_percent_of_the_mean_size": 1.8, "mean_absolute_difference_in_changes_between_members_as_percent_of_their_mean_size": 6.3}, "HSE06, relaxed against DD-PBE0": {"on_each_member's_sign": {"agree": 6, "disagree": 0}, "on_each_pair's_order": {"agree": 14, "disagree": 0, "too_close_to_tell": 1}, "mean_difference": -0.0367, "mean_absolute_difference_as_percent_of_the_mean_size": 2.3, "mean_absolute_difference_in_changes_between_members_as_percent_of_their_mean_size": 9.9}}}]}